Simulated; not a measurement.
{"formula": "LaAgZn2", "space_group": "F-43m", "property": "orbital make-up of the electronic states", "method": {"name": "r²SCAN, with Löwdin's projections of the states", "program": "our DFT code", "known_error": "In our tests on 61 crystals, our DFT code and VASP agreed within 0.05 eV on a centre and 1 point on a share nine times in ten, but another choice of orbitals often changes a share by 10 to 60% of itself, and typically moves a centre by 0.1 eV, or by 0.3 for an early metal's d and 0.7 for a metal's p."}, "notes": ["Our DFT code projects the states on free atoms' orbitals, made orthogonal by Löwdin's method, and our own script averages over energy, so counts and shares are approximate.", "A shell's centre is the mean energy of the middle 80% of its filled states, over all its element's atoms, and its marks are the means around their 10% and 90% points. Its count includes its share of the bonds, so a formally empty shell has one too.", "In our tests against measurement (in arXiv:1505.05245 and arXiv:2007.11150), r²SCAN put the d states of Zn and Cd 1.6 to 3.2 eV too high.", "Energies are from the Fermi level, and states are counted down to −12 eV, or −17 for La 5d and Zn 3d. A shell may have gaps between its marks, so its centre is a mean and needn't be a level. Weight in a distant band can pull a mark far out, and the centre too.", "Densities of states are of both spins, and are converged to about 5%, except beside narrow peaks and in dips. Those at the Fermi level are averaged over about 0.1 eV, so beside a steep edge they take in its tail.", "The d shell of La is wide enough to take in part of the neighbours' states, so its weight in the filled states and at the Fermi level can be too high.", "The f shell of La is empty in the free atom, so its count is mixed in from other states, and its weight in the filled states and at the Fermi level depends much on the projection."], "caution": "Some of these results are doubtful; see the notes after them.", "structure": {"cell": {"a": 6.959}, "sites": [["La", "4a", 0, 0, 0], ["Ag", "4c", 0.25, 0.25, 0.25], ["Zn", "4b", 0.5, 0.5, 0.5], ["Zn", "4d", 0.75, 0.75, 0.75]], "relaxed_in": "r²SCAN", "starting_structure": "a guess, made by putting other elements into a known structure and scaling its cell"}, "values": {"filled_shells": {"La 5d": {"electrons_per_atom": 3.2, "centre_eV": -1.89, "lower_mark_eV": -5.6, "upper_mark_eV": -0.3}, "La 4f": {"electrons_per_atom": 0.2, "centre_eV": -1.9, "lower_mark_eV": -5.7, "upper_mark_eV": -0.2}, "Ag 4d": {"electrons_per_atom": 9.7, "centre_eV": -4.99, "lower_mark_eV": -5.5, "upper_mark_eV": -4.4}, "Zn 3d": {"electrons_per_atom": 10.0, "centre_eV": -7.14, "lower_mark_eV": -7.4, "upper_mark_eV": -6.9}}, "states_at_the_fermi_level_per_eV_per_atom": 0.4, "mean_states_per_eV_per_atom_in_ranges_from_the_fermi_level": {"−1.5 to 0 eV": 0.47, "−0.3 to 0 eV": 0.56, "0 to 0.3 eV": 0.29, "0 to 1.5 eV": 0.36}, "shares_at_the_fermi_level_percent": {"La 5d": 50, "La 4f": 6, "Ag 4d": 2, "Zn 3d": 1, "the rest": 42}, "states_at_the_fermi_level_per_eV_per_atom_of_its_element": {"La 5d": 0.79, "La 4f": 0.088, "Ag 4d": 0.039, "Zn 3d": 0.006}}, "ground_state": {"method": "r²SCAN", "program": "our DFT code", "energy_above_hull_meV_per_atom": 124, "magnetic_order": "none"}, "notes_on_the_results": {"notes": ["Within 1.5 eV of the Fermi level the density of states, per eV and atom and averaged over about 0.1 eV, is highest (1.19) at −0.40 eV. It stays above half of that from −0.53 to −0.18 eV. Within 1.5 eV of the Fermi level it is lowest (0.24) at +0.35 eV.", "The rest of the states lies in shells that aren't named, such as most elements' outer s, or in no orbital, as between the atoms. At the Fermi level it is so large that the named shells are a poor description. Most metals' empty p shells aren't projected on, so their neighbours' counts and shares take in part of that weight.", "The remaining notes are on the crystal's structure and ground state.", "Another structure of this formula, one built by analogy with a form of PrAgZn₂, in space group Pnma, lies 113 meV per atom below the crystal."]}, "run_times": {"this_property": ["Our DFT code, r²SCAN single point with density of states (4 atoms, 9×9×9 k-mesh, 16×16×16 k-mesh for the density of states): 23 s on 4 vCPUs (Intel Xeon)."]}}